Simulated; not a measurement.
{"formula": "WCo2Ru", "space_group": "P4/mmm", "property": "magnetic ground state among collinear orders", "method": {"name": "r²SCAN", "program": "dft", "known_error": "On metals of V to Ni other than oxides and halides in our tests, it told rightly whether a magnet has a net moment or is an antiferromagnet in 82 of 96, made strong magnets' net moments 14% too large on average, and gave moments to 13 of 22 that have no magnetic order. Its competing phases and elements may have used any of our builds. Put on one zero, their energies agreed within 0.13 meV per atom in nine of ten, but about one magnetic run in fifty ended in another state."}, "notes": ["The moments are spins alone, and a site's is that within a sphere whose radius is about 0.4 of its atom's shortest bond.", "The values with spin–orbit coupling rest on a further run, with no atom moved and the spins started along c. All the others leave it out.", "r²SCAN puts the magnetic metals Cr, Fe and Co too low in energy beside many of their compounds, so one that has been made can seem unstable, most of all where that element is among its competing phases.", "Plain r²SCAN's moments in the antiferromagnetic metals that we tested were about right where the measured ones are large, but 1 to 2 μB too high where those are about 2 μB or less. Plain r²SCAN also gives moments, small or large, to many metals that have no magnetic order."], "caution": "Some of these results are doubtful; see the notes after them.", "structure": {"cell": {"a": 3.682, "c": 3.68}, "sites": [["W", "1a", 0, 0, 0], ["Co", "2e", 0, 0.5, 0.5], ["Ru", "1c", 0.5, 0.5, 0]], "relaxed_in": "r²SCAN", "starting_structure": "a calculated one from the Alexandria database"}, "values": {"magnetic_order": "antiferromagnetic", "kind_of_order_is_decided_in_this_method": true, "net_moment_μB_per_formula_unit": 0.0, "site_moments_μB": {"Co": [1.11, -1.11]}, "with_spin_orbit": {"sizes_of_spin_moments_μB": {"Co": 1.11}}, "without_it_on_the_same_k_points": {"sizes_of_spin_moments_μB": {"Co": 1.11}}, "list_of_orders": [{"order": "the ground state's order (spins opposed in all of the Co–Co pairs at 2.60 Å, none at 3.65 Å and none at 3.68 Å)", "energy_meV_per_magnetic_atom": -17.4}, {"order": "spins opposed in half of the Co–Co pairs at 2.60 Å, none at 3.65 Å and all at 3.68 Å", "energy_meV_per_magnetic_atom": -6.3}, {"order": "parallel spins (0.9 μB on Co)", "energy_meV_per_magnetic_atom": 0}, {"order": "spins opposed in half of the Co–Co pairs at 2.60 Å, none at 3.65 Å and half at 3.68 Å", "energy_meV_per_magnetic_atom": 0.4}]}, "ground_state": {"method": "r²SCAN", "program": "dft", "energy_above_hull_meV_per_atom": 114}, "notes_on_the_results": {"notes": ["By their coarse meshes of k-points, the list's energies can be several meV off.", "Spins are opposed in all of the Co–Co pairs at 2.60 Å and in none at 3.68 Å. The spins form alternating (100) layers, 1.8 Å apart.", "This is the lowest state found from ten collinear starts. The list's distances and energies, per Co, are from rougher runs with fewer k-points, on the structure relaxed from parallel spins. With the two compared states relaxed and with the full k-points, this state lies 21 meV per Co below parallel spins. The list leaves out further states, from +2.8 up."]}}